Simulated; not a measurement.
{"material": "Fm-3m HfO₂(111) on monolayer MoTe₂", "what": "A dielectric film's permittivity, and the inverse capacitance of its ideal interface, calculated in r²SCAN+rVV10", "check_against_measurements": "The interface capacitance from this method failed its check against measurements, so it is only an ideal, abrupt interface's and shouldn't be taken for a real device's. On six measured capacitors it did worse than guessing, being about 60 m²/F too low for two of amorphous Al₂O₃, for which sapphire stood in, and from 7 too low to 9 too high for the others. The permittivities were far better than guessing, but also missed the bars that were set beforehand: the static one through a few crystals with soft modes, and the electronic one narrowly.", "cell": {"method": "Both lattices are from r²SCAN+rVV10 in VASP, and the channel is strained to fit the film. This is the pair's smallest fit, whose faces needn't be those that would grow. The learned potential PET-MAD, with D3's dispersion, relaxed 32 placings and chose the endings and how the two lie, on a thicker channel that was then cut to one layer. r²SCAN+rVV10 in our DFT code then relaxed the stack to 0.01 eV/Å, within any symmetry that it nearly had, and with the channel's furthest plane of atoms held where that potential left it. The DFT runs have no spin. It wasn't searched for unstable modes, and nothing tests whether the two would react.", "film": {"bulk_lattice_lengths_A": [5.038, 5.038, 5.038], "atoms": 24, "thickness_between_outer_atoms_A": 21.9, "plane_at_the_interface_before_relaxing": "1 O"}, "channel": {"bulk_lattice_lengths_A": [3.546, 3.546, 14.239], "atoms": 3, "thickness_between_outer_atoms_A": 3.6, "plane_at_the_interface_before_relaxing": "1 Te", "strain_in_the_plane": "+0.5% and +0.5%"}, "shortest_distance_across": "3.43 Å, from the channel's Te to the film's O"}, "warnings": ["The film meets the channel with a bare cut of its crystal, whose atoms lack neighbours. A real, passivated face may lie further off, and each Å of vacuum adds 11.3 m²/F."], "definitions": "The permittivity is along the film's normal. For a film of thickness t, 1/C per area is t/(ε ε₀) plus this one interface's inverse capacitance, and a capacitor's other interface adds its own. t counts from where the film would begin if all its atoms had the density of its middle, and each Å by which that plane is moved into the film adds 11.29/ε m²/F. A negative value only means that the film acts thinner than t. The added oxide thickness is the same quantity in Å of SiO₂. The channel's quantum capacitance is left out, and is a further term in series, which can be far larger. Here t counts from 2.03 Å above the channel's highest atom. Our DFT code's own output counts t from the input's dielectric_boundary, midway between the two sides, so it prints another value.", "with_relaxed_ions": {"method": "r²SCAN+rVV10, on 9×9 k-points with 0.026 eV of Fermi–Dirac smearing. A charged sheet over the film draws in 3×10¹² electrons per cm², and the values come from a straight line through the potential's change in the film. The ions relax in its field, at 0 K, with the film free along its normal and in shear but clamped in its plane. Constant forces cancel those that the first relaxation left.", "program": "Our DFT code (PAW, 500 eV)", "known_error": "The permittivity was a median of 4% from measurements at room temperature, on 39 crystals, but four of the five measured above 30 came out 18 to 110% too high. The inverse capacitance failed its check, and in trials on about 40 stacks a thicker film, a tighter relaxation or an electrode's finer k-mesh moved it by up to 0.8 m²/F, but for one that then fell into another structure.", "warnings": ["Some of these results are doubtful; see the notes after them."], "errors_from_the_lines_bend_and_any_leak_alone": {"permittivity": 0.1, "inverse_capacitance_m2_per_F": 0.01}, "static_permittivity": 33.2, "inverse_interface_capacitance_m2_per_F": 4.9, "added_oxide_thickness_A": 1.7, "notes_on_the_results": {"warnings": ["So high a permittivity rests on a soft mode, and is very sensitive to the lattice and the temperature."]}}, "with_frozen_ions": {"method": "r²SCAN+rVV10, on 9×9 k-points with 0.026 eV of Fermi–Dirac smearing. A charged sheet over the film draws in 3×10¹² electrons per cm², and the values come from a straight line through the potential's change in the film. The ions are frozen.", "program": "Our DFT code (PAW, 500 eV)", "known_error": "The permittivity was 5% too high on average, against 36 measured crystals. This inverse capacitance wasn't compared with measurements. A k-mesh twice as fine moved it by up to 0.3 m²/F on ten electrodes. VASP repeated it within 0.5 on five of the six stacks that had a value in both codes.", "errors_from_the_lines_bend_and_any_leak_alone": {"permittivity": 0.01, "inverse_capacitance_m2_per_F": 0.07}, "electronic_permittivity": 4.93, "inverse_interface_capacitance_m2_per_F": 5.9, "added_oxide_thickness_A": 2.0}, "bulk_crystal": {"method": "The dielectric response of the film's bulk crystal in r²SCAN+rVV10, along the film's normal, at 0 K and in a fixed cell", "program": "our DFT code", "known_error": "Against measurements, the electronic value was 5% too high on average (41 crystals). The static one was a median of 5% off (43), but up to 60% too high where a mode is soft, and over three times too high in rutile.", "pressure_at_this_lattice_GPa": 1.4, "static_permittivity": 31.9, "electronic_permittivity": 4.93}, "structure": {"about": "As relaxed above. The first 24 atoms are the film's.", "cell_in_the_plane_A": [[3.562, 0.0], [-1.781, 3.085]], "symbols": "O Hf O O Hf O O Hf O O Hf O O Hf O O Hf O O Hf O O Hf O Te Mo Te", "positions_A": "1.78 1.03 34.24; 0.00 2.06 33.45; -1.78 3.09 32.72; 0.00 2.06 31.31; 1.78 3.09 30.57; 1.78 1.03 29.84; 0.00 0.00 28.38; 1.78 1.03 27.65; 0.00 2.06 26.91; 1.78 1.03 25.46; 0.00 2.06 24.73; 0.00 0.00 24.00; 0.00 2.06 22.54; 0.00 0.00 21.81; 1.78 1.03 21.08; 0.00 0.00 19.62; 1.78 1.03 18.89; 0.00 2.06 18.16; 1.78 1.03 16.69; 0.00 2.06 15.96; 0.00 0.00 15.22; 0.00 2.06 13.82; 3.56 0.00 13.08; 1.78 1.03 12.31; 0.00 0.00 6.00; 0.00 2.06 7.79; 0.00 0.00 9.56"}, "run_times": ["structure search with the learned potential PET-MAD and D3 (30 atoms): 81 s on 16 vCPUs (AMD EPYC).", "r²SCAN+rVV10 relaxation of the stack in our DFT code (27 atoms): 37 s on 16 vCPUs (AMD EPYC).", "r²SCAN+rVV10 gating of the stack with frozen ions in our DFT code (27 atoms): 48 s on 16 vCPUs (AMD EPYC).", "r²SCAN+rVV10 gating of the stack with relaxed ions in our DFT code (27 atoms): 184 s on 16 vCPUs (AMD EPYC).", "r²SCAN+rVV10 dielectric response of the bulk crystal in our DFT code (3 atoms): 16 s on 16 vCPUs (AMD EPYC)."]}